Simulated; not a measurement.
{"series": "X–H + HF → X–F + H₂ (X is the site's own atom), at the dangling bond that H114 leaves in a stack of HfO₂/SiO₂ on Si(001), and in stacks of the same bonding, by the channel's share of Ge", "what_changes": "the channel's share of Ge", "about": "These values are gathered from the members' own records, and the series may have further members that aren't given here. A pair of members is compared in the methods that have both. The methods disagree on it if two put it in opposite orders, each by more than any stated margin, and it's otherwise too close to tell if one is within that margin. Signs are counted likewise. A percentage is null where the mean size is within the margin. Agreement between methods doesn't show that they're right.", "quantities": [{"quantity": "the barrier from the start, in eV", "methods_and_checks": ["Plane-wave PAW DFT, with waves that fade out about a cutoff of 510 eV and end at 561, the one k-point (¼, ¼, ¼) and 0.01 eV of Gaussian smearing. A learned potential proposed each route, and r²SCAN and HSE06 each relaxed its ends and its elastic band, unless a member's note says otherwise. The other hybrids are single points on HSE06's path, and the other functionals on r²SCAN's. Each member has its own lowest route, so the partner atoms can differ, as well as what the series changes. A route has a start and an end. Each is this route's own local minimum, with the reactants or the products side by side, and their lowest form can lie well under it. A site alone was relaxed once from the clean stack's structure, with no search for lower forms. Against 10 measured activation energies of H₂'s reaction with dangling bonds and of the H's loss, with zero-point terms, HSE06 was 0.35 eV off on average (16% of their size). That missed our marks, but beat predicting no change between like cases. The others' mean misses were: HISS 0.36 eV (17%), r²SCAN 0.39 eV (18%). At the Si and Ge of a channel, its barriers counted from H₂ in the gas were on average 0.33 eV too low (21%), and its energies to free an H atom 0.48 eV too high (18%). Some of the measured barriers count from H₂ dissolved in the oxide, which could move that first error by 0.1 eV (6%) either way. Those are all in Si, SiGe, SiC or SiO₂, and no other material's, passivant's or step's energy was checked."], "members": [{"member": "25%: a dangling bond on Si, backed by two Ge and one O, with Si₀.₇₅Ge₀.₂₅", "note": "In HSE06 the molecule starts bonded to Hf266, 0.61 eV under the separated parts, so the barrier from the start includes freeing it from there. In HSE06 the program warned that an end may lie above its minimum, which would make the barrier from it too low. In r²SCAN another route's end, with the products placed otherwise, lies 0.19 eV under this one's, so the barrier from there is that much higher. The two paths differ in whether Hf266–H290 changes, so some of the functionals' spread may come from that.", "HSE06": 1.9, "HISS": 2.04, "r²SCAN": 1.93, "r²SCAN+rVV10": 1.95, "RPBE": 1.68}, {"member": "50%: a dangling bond on Si, backed by one Ge, one O and one Si, with Si₀.₅Ge₀.₅", "note": "In HSE06 the program warned that an end may lie above its minimum, which would make the barrier from it too low.", "HSE06": 1.69, "HISS": 1.84, "r²SCAN": 1.6, "r²SCAN+rVV10": 1.61, "RPBE": 1.46}], "agreement": {"margin": 0.05, "all methods": {"on_each_member's_sign": {"agree": 2, "disagree": 0}, "on_each_pair's_order": {"agree": 1, "disagree": 0}}, "HISS against HSE06": {"on_each_member's_sign": {"agree": 2, "disagree": 0}, "on_each_pair's_order": {"agree": 1, "disagree": 0}, "mean_difference": 0.145, "mean_absolute_difference_as_percent_of_the_mean_size": 8.1, "mean_absolute_difference_in_changes_between_members_as_percent_of_their_mean_size": 4.8}, "r²SCAN against HSE06": {"on_each_member's_sign": {"agree": 2, "disagree": 0}, "on_each_pair's_order": {"agree": 1, "disagree": 0}, "mean_difference": -0.03, "mean_absolute_difference_as_percent_of_the_mean_size": 3.3, "mean_absolute_difference_in_changes_between_members_as_percent_of_their_mean_size": 57.1}, "r²SCAN+rVV10 against HSE06": {"on_each_member's_sign": {"agree": 2, "disagree": 0}, "on_each_pair's_order": {"agree": 1, "disagree": 0}, "mean_difference": -0.015, "mean_absolute_difference_as_percent_of_the_mean_size": 3.6, "mean_absolute_difference_in_changes_between_members_as_percent_of_their_mean_size": 61.9}, "RPBE against HSE06": {"on_each_member's_sign": {"agree": 2, "disagree": 0}, "on_each_pair's_order": {"agree": 1, "disagree": 0}, "mean_difference": -0.225, "mean_absolute_difference_as_percent_of_the_mean_size": 12.5, "mean_absolute_difference_in_changes_between_members_as_percent_of_their_mean_size": 4.8}}}, {"quantity": "the reverse barrier, in eV", "methods_and_checks": ["Plane-wave PAW DFT, with waves that fade out about a cutoff of 510 eV and end at 561, the one k-point (¼, ¼, ¼) and 0.01 eV of Gaussian smearing. A learned potential proposed each route, and r²SCAN and HSE06 each relaxed its ends and its elastic band, unless a member's note says otherwise. The other hybrids are single points on HSE06's path, and the other functionals on r²SCAN's. Each member has its own lowest route, so the partner atoms can differ, as well as what the series changes. A route has a start and an end. Each is this route's own local minimum, with the reactants or the products side by side, and their lowest form can lie well under it. A site alone was relaxed once from the clean stack's structure, with no search for lower forms. Against 10 measured activation energies of H₂'s reaction with dangling bonds and of the H's loss, with zero-point terms, HSE06 was 0.35 eV off on average (16% of their size). That missed our marks, but beat predicting no change between like cases. The others' mean misses were: HISS 0.36 eV (17%), r²SCAN 0.39 eV (18%). At the Si and Ge of a channel, its barriers counted from H₂ in the gas were on average 0.33 eV too low (21%), and its energies to free an H atom 0.48 eV too high (18%). Some of the measured barriers count from H₂ dissolved in the oxide, which could move that first error by 0.1 eV (6%) either way. Those are all in Si, SiGe, SiC or SiO₂, and no other material's, passivant's or step's energy was checked."], "members": [{"member": "25%: a dangling bond on Si, backed by two Ge and one O, with Si₀.₇₅Ge₀.₂₅", "note": "In HSE06 the molecule starts bonded to Hf266, 0.61 eV under the separated parts, so the barrier from the start includes freeing it from there. In HSE06 the program warned that an end may lie above its minimum, which would make the barrier from it too low. In r²SCAN another route's end, with the products placed otherwise, lies 0.19 eV under this one's, so the barrier from there is that much higher. The two paths differ in whether Hf266–H290 changes, so some of the functionals' spread may come from that.", "HSE06": 2.59, "HISS": 2.76, "r²SCAN": 2.46, "r²SCAN+rVV10": 2.46, "RPBE": 2.25}, {"member": "50%: a dangling bond on Si, backed by one Ge, one O and one Si, with Si₀.₅Ge₀.₅", "note": "In HSE06 the program warned that an end may lie above its minimum, which would make the barrier from it too low.", "HSE06": 2.59, "HISS": 2.78, "r²SCAN": 2.59, "r²SCAN+rVV10": 2.59, "RPBE": 2.36}], "agreement": {"margin": 0.05, "all methods": {"on_each_member's_sign": {"agree": 2, "disagree": 0}, "on_each_pair's_order": {"agree": 0, "disagree": 0, "too_close_to_tell": 1}}, "HISS against HSE06": {"on_each_member's_sign": {"agree": 2, "disagree": 0}, "on_each_pair's_order": {"agree": 0, "disagree": 0, "too_close_to_tell": 1}, "mean_difference": 0.18, "mean_absolute_difference_as_percent_of_the_mean_size": 6.9, "mean_absolute_difference_in_changes_between_members_as_percent_of_their_mean_size": null}, "r²SCAN against HSE06": {"on_each_member's_sign": {"agree": 2, "disagree": 0}, "on_each_pair's_order": {"agree": 0, "disagree": 0, "too_close_to_tell": 1}, "mean_difference": -0.065, "mean_absolute_difference_as_percent_of_the_mean_size": 2.5, "mean_absolute_difference_in_changes_between_members_as_percent_of_their_mean_size": null}, "r²SCAN+rVV10 against HSE06": {"on_each_member's_sign": {"agree": 2, "disagree": 0}, "on_each_pair's_order": {"agree": 0, "disagree": 0, "too_close_to_tell": 1}, "mean_difference": -0.065, "mean_absolute_difference_as_percent_of_the_mean_size": 2.5, "mean_absolute_difference_in_changes_between_members_as_percent_of_their_mean_size": null}, "RPBE against HSE06": {"on_each_member's_sign": {"agree": 2, "disagree": 0}, "on_each_pair's_order": {"agree": 0, "disagree": 0, "too_close_to_tell": 1}, "mean_difference": -0.285, "mean_absolute_difference_as_percent_of_the_mean_size": 11.0, "mean_absolute_difference_in_changes_between_members_as_percent_of_their_mean_size": null}}}, {"quantity": "the reaction energy, in eV", "methods_and_checks": ["Plane-wave PAW DFT, with waves that fade out about a cutoff of 510 eV and end at 561, the one k-point (¼, ¼, ¼) and 0.01 eV of Gaussian smearing. A learned potential proposed each route, and r²SCAN and HSE06 each relaxed its ends and its elastic band, unless a member's note says otherwise. The other hybrids are single points on HSE06's path, and the other functionals on r²SCAN's. Each member has its own lowest route, so the partner atoms can differ, as well as what the series changes. A route has a start and an end. Each is this route's own local minimum, with the reactants or the products side by side, and their lowest form can lie well under it. A site alone was relaxed once from the clean stack's structure, with no search for lower forms. Against 10 measured activation energies of H₂'s reaction with dangling bonds and of the H's loss, with zero-point terms, HSE06 was 0.35 eV off on average (16% of their size). That missed our marks, but beat predicting no change between like cases. The others' mean misses were: HISS 0.36 eV (17%), r²SCAN 0.39 eV (18%). At the Si and Ge of a channel, its barriers counted from H₂ in the gas were on average 0.33 eV too low (21%), and its energies to free an H atom 0.48 eV too high (18%). Some of the measured barriers count from H₂ dissolved in the oxide, which could move that first error by 0.1 eV (6%) either way. Those are all in Si, SiGe, SiC or SiO₂, and no other material's, passivant's or step's energy was checked."], "members": [{"member": "25%: a dangling bond on Si, backed by two Ge and one O, with Si₀.₇₅Ge₀.₂₅", "note": "In HSE06 the molecule starts bonded to Hf266, 0.61 eV under the separated parts, so the barrier from the start includes freeing it from there. In HSE06 the program warned that an end may lie above its minimum, which would make the barrier from it too low. In r²SCAN another route's end, with the products placed otherwise, lies 0.19 eV under this one's, so the barrier from there is that much higher. The two paths differ in whether Hf266–H290 changes, so some of the functionals' spread may come from that.", "HSE06": -0.69, "HISS": -0.72, "r²SCAN": -0.53, "r²SCAN+rVV10": -0.51, "RPBE": -0.57}, {"member": "50%: a dangling bond on Si, backed by one Ge, one O and one Si, with Si₀.₅Ge₀.₅", "note": "In HSE06 the program warned that an end may lie above its minimum, which would make the barrier from it too low.", "HSE06": -0.9, "HISS": -0.94, "r²SCAN": -0.99, "r²SCAN+rVV10": -0.98, "RPBE": -0.9}], "agreement": {"margin": 0.05, "all methods": {"on_each_member's_sign": {"agree": 2, "disagree": 0}, "on_each_pair's_order": {"agree": 1, "disagree": 0}}, "HISS against HSE06": {"on_each_member's_sign": {"agree": 2, "disagree": 0}, "on_each_pair's_order": {"agree": 1, "disagree": 0}, "mean_difference": -0.035, "mean_absolute_difference_as_percent_of_the_mean_size": 4.4, "mean_absolute_difference_in_changes_between_members_as_percent_of_their_mean_size": 4.8}, "r²SCAN against HSE06": {"on_each_member's_sign": {"agree": 2, "disagree": 0}, "on_each_pair's_order": {"agree": 1, "disagree": 0}, "mean_difference": 0.035, "mean_absolute_difference_as_percent_of_the_mean_size": 15.7, "mean_absolute_difference_in_changes_between_members_as_percent_of_their_mean_size": 119.0}, "r²SCAN+rVV10 against HSE06": {"on_each_member's_sign": {"agree": 2, "disagree": 0}, "on_each_pair's_order": {"agree": 1, "disagree": 0}, "mean_difference": 0.05, "mean_absolute_difference_as_percent_of_the_mean_size": 16.4, "mean_absolute_difference_in_changes_between_members_as_percent_of_their_mean_size": 123.8}, "RPBE against HSE06": {"on_each_member's_sign": {"agree": 2, "disagree": 0}, "on_each_pair's_order": {"agree": 1, "disagree": 0}, "mean_difference": 0.06, "mean_absolute_difference_as_percent_of_the_mean_size": 7.5, "mean_absolute_difference_in_changes_between_members_as_percent_of_their_mean_size": 57.1}}}, {"quantity": "the top's height over the separated reactants, with the site neutral, any molecule in the gas and any carrier at the band edge of the material that each member names, in eV", "methods_and_checks": ["Plane-wave PAW DFT, with waves that fade out about a cutoff of 510 eV and end at 561, the one k-point (¼, ¼, ¼) and 0.01 eV of Gaussian smearing. A learned potential proposed each route, and r²SCAN and HSE06 each relaxed its ends and its elastic band, unless a member's note says otherwise. The other hybrids are single points on HSE06's path, and the other functionals on r²SCAN's. Each member has its own lowest route, so the partner atoms can differ, as well as what the series changes. A route has a start and an end. Each is this route's own local minimum, with the reactants or the products side by side, and their lowest form can lie well under it. A site alone was relaxed once from the clean stack's structure, with no search for lower forms. Against 10 measured activation energies of H₂'s reaction with dangling bonds and of the H's loss, with zero-point terms, HSE06 was 0.35 eV off on average (16% of their size). That missed our marks, but beat predicting no change between like cases. The others' mean misses were: HISS 0.36 eV (17%), r²SCAN 0.39 eV (18%). At the Si and Ge of a channel, its barriers counted from H₂ in the gas were on average 0.33 eV too low (21%), and its energies to free an H atom 0.48 eV too high (18%). Some of the measured barriers count from H₂ dissolved in the oxide, which could move that first error by 0.1 eV (6%) either way. Those are all in Si, SiGe, SiC or SiO₂, and no other material's, passivant's or step's energy was checked."], "members": [{"member": "25%: a dangling bond on Si, backed by two Ge and one O, with Si₀.₇₅Ge₀.₂₅", "note": "In HSE06 the molecule starts bonded to Hf266, 0.61 eV under the separated parts, so the barrier from the start includes freeing it from there. In HSE06 the program warned that an end may lie above its minimum, which would make the barrier from it too low. In r²SCAN another route's end, with the products placed otherwise, lies 0.19 eV under this one's, so the barrier from there is that much higher. The two paths differ in whether Hf266–H290 changes, so some of the functionals' spread may come from that.", "HSE06": 1.3, "HISS": 1.38, "r²SCAN": 1.1, "r²SCAN+rVV10": 0.95, "RPBE": 1.39}, {"member": "50%: a dangling bond on Si, backed by one Ge, one O and one Si, with Si₀.₅Ge₀.₅", "note": "In HSE06 the program warned that an end may lie above its minimum, which would make the barrier from it too low.", "HSE06": 1.29, "HISS": 1.39, "r²SCAN": 1.03, "r²SCAN+rVV10": 0.88, "RPBE": 1.32}], "agreement": {"margin": 0.05, "all methods": {"on_each_member's_sign": {"agree": 2, "disagree": 0}, "on_each_pair's_order": {"agree": 0, "disagree": 0, "too_close_to_tell": 1}}, "HISS against HSE06": {"on_each_member's_sign": {"agree": 2, "disagree": 0}, "on_each_pair's_order": {"agree": 0, "disagree": 0, "too_close_to_tell": 1}, "mean_difference": 0.09, "mean_absolute_difference_as_percent_of_the_mean_size": 6.9, "mean_absolute_difference_in_changes_between_members_as_percent_of_their_mean_size": null}, "r²SCAN against HSE06": {"on_each_member's_sign": {"agree": 2, "disagree": 0}, "on_each_pair's_order": {"agree": 0, "disagree": 0, "too_close_to_tell": 1}, "mean_difference": -0.23, "mean_absolute_difference_as_percent_of_the_mean_size": 17.8, "mean_absolute_difference_in_changes_between_members_as_percent_of_their_mean_size": null}, "r²SCAN+rVV10 against HSE06": {"on_each_member's_sign": {"agree": 2, "disagree": 0}, "on_each_pair's_order": {"agree": 0, "disagree": 0, "too_close_to_tell": 1}, "mean_difference": -0.38, "mean_absolute_difference_as_percent_of_the_mean_size": 29.3, "mean_absolute_difference_in_changes_between_members_as_percent_of_their_mean_size": null}, "RPBE against HSE06": {"on_each_member's_sign": {"agree": 2, "disagree": 0}, "on_each_pair's_order": {"agree": 0, "disagree": 0, "too_close_to_tell": 1}, "mean_difference": 0.06, "mean_absolute_difference_as_percent_of_the_mean_size": 4.6, "mean_absolute_difference_in_changes_between_members_as_percent_of_their_mean_size": null}}}, {"quantity": "the reaction energy between the separated reactants and products, in eV", "methods_and_checks": ["Plane-wave PAW DFT, with waves that fade out about a cutoff of 510 eV and end at 561, the one k-point (¼, ¼, ¼) and 0.01 eV of Gaussian smearing. A learned potential proposed each route, and r²SCAN and HSE06 each relaxed its ends and its elastic band, unless a member's note says otherwise. The other hybrids are single points on HSE06's path, and the other functionals on r²SCAN's. Each member has its own lowest route, so the partner atoms can differ, as well as what the series changes. A route has a start and an end. Each is this route's own local minimum, with the reactants or the products side by side, and their lowest form can lie well under it. A site alone was relaxed once from the clean stack's structure, with no search for lower forms. Against 10 measured activation energies of H₂'s reaction with dangling bonds and of the H's loss, with zero-point terms, HSE06 was 0.35 eV off on average (16% of their size). That missed our marks, but beat predicting no change between like cases. The others' mean misses were: HISS 0.36 eV (17%), r²SCAN 0.39 eV (18%). At the Si and Ge of a channel, its barriers counted from H₂ in the gas were on average 0.33 eV too low (21%), and its energies to free an H atom 0.48 eV too high (18%). Some of the measured barriers count from H₂ dissolved in the oxide, which could move that first error by 0.1 eV (6%) either way. Those are all in Si, SiGe, SiC or SiO₂, and no other material's, passivant's or step's energy was checked."], "members": [{"member": "25%: a dangling bond on Si, backed by two Ge and one O, with Si₀.₇₅Ge₀.₂₅", "note": "In HSE06 the molecule starts bonded to Hf266, 0.61 eV under the separated parts, so the barrier from the start includes freeing it from there. In HSE06 the program warned that an end may lie above its minimum, which would make the barrier from it too low. In r²SCAN another route's end, with the products placed otherwise, lies 0.19 eV under this one's, so the barrier from there is that much higher. The two paths differ in whether Hf266–H290 changes, so some of the functionals' spread may come from that.", "HSE06": -1.17, "HISS": -1.22, "r²SCAN": -1.37, "r²SCAN+rVV10": -1.41, "RPBE": -1.13}, {"member": "50%: a dangling bond on Si, backed by one Ge, one O and one Si, with Si₀.₅Ge₀.₅", "note": "In HSE06 the program warned that an end may lie above its minimum, which would make the barrier from it too low.", "HSE06": -1.18, "HISS": -1.23, "r²SCAN": -1.37, "r²SCAN+rVV10": -1.41, "RPBE": -1.13}], "agreement": {"margin": 0.05, "all methods": {"on_each_member's_sign": {"agree": 2, "disagree": 0}, "on_each_pair's_order": {"agree": 0, "disagree": 0, "too_close_to_tell": 1}}, "HISS against HSE06": {"on_each_member's_sign": {"agree": 2, "disagree": 0}, "on_each_pair's_order": {"agree": 0, "disagree": 0, "too_close_to_tell": 1}, "mean_difference": -0.05, "mean_absolute_difference_as_percent_of_the_mean_size": 4.3, "mean_absolute_difference_in_changes_between_members_as_percent_of_their_mean_size": null}, "r²SCAN against HSE06": {"on_each_member's_sign": {"agree": 2, "disagree": 0}, "on_each_pair's_order": {"agree": 0, "disagree": 0, "too_close_to_tell": 1}, "mean_difference": -0.195, "mean_absolute_difference_as_percent_of_the_mean_size": 16.6, "mean_absolute_difference_in_changes_between_members_as_percent_of_their_mean_size": null}, "r²SCAN+rVV10 against HSE06": {"on_each_member's_sign": {"agree": 2, "disagree": 0}, "on_each_pair's_order": {"agree": 0, "disagree": 0, "too_close_to_tell": 1}, "mean_difference": -0.235, "mean_absolute_difference_as_percent_of_the_mean_size": 20.0, "mean_absolute_difference_in_changes_between_members_as_percent_of_their_mean_size": null}, "RPBE against HSE06": {"on_each_member's_sign": {"agree": 2, "disagree": 0}, "on_each_pair's_order": {"agree": 0, "disagree": 0, "too_close_to_tell": 1}, "mean_difference": 0.045, "mean_absolute_difference_as_percent_of_the_mean_size": 3.8, "mean_absolute_difference_in_changes_between_members_as_percent_of_their_mean_size": null}}}]}